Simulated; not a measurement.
{"formula": "Au3Sn2Sb2", "space_group": "C2/m", "property": "orbital make-up of the electronic states", "method": {"name": "r²SCAN+rVV10, with Löwdin's projections of the states", "program": "our DFT code", "known_error": "In our tests on 61 crystals, our DFT code and VASP agreed within 0.05 eV on a centre and 1 point on a share nine times in ten, but another choice of orbitals often changes a share by 10 to 60% of itself, and typically moves a centre by 0.1 eV, or by 0.3 for an early metal's d and 0.7 for a metal's p."}, "notes": ["Our DFT code projects the states on free atoms' orbitals, made orthogonal by Löwdin's method, and our own script averages over energy, so counts and shares are approximate.", "A shell's centre is the mean energy of the middle 80% of its filled states, over all its element's atoms, and its marks are the means around their 10% and 90% points. Its count includes its share of the bonds, so a formally empty shell has one too.", "Energies are from the Fermi level, and states are counted down to −12 eV, or −17 for Sn 5s, Sn 5p, Sb 5s and Sb 5p. A shell may have gaps between its marks, so its centre is a mean and needn't be a level. Weight in a distant band can pull a mark far out, and the centre too.", "Densities of states are of both spins, and are converged to about 5%, except beside narrow peaks and in dips. Those at the Fermi level are averaged over about 0.1 eV, so beside a steep edge they take in its tail.", "The rest of the states lies in shells that aren't named, such as most elements' outer s, or in no orbital, as between the atoms. Most metals' empty p shells aren't projected on, so their neighbours' counts and shares take in part of that weight.", "These states are calculated without spin–orbit coupling, which would split Au 5d, Sb 5p and Sn 5p."], "structure": {"cell": {"a": 13.652, "b": 4.3, "c": 5.859, "beta": 94.41}, "sites": [["Au", "2a", 0, 0, 0], ["Au", "4i", 0.1841, 0, 0.7371], ["Sn", "4i", 0.1906, 0, 0.2523], ["Sb", "4i", 0.4504, 0, 0.2782]], "relaxed_in": "r²SCAN+rVV10", "starting_structure": "a calculated one from the Alexandria database"}, "values": {"filled_shells": {"Au 5d": {"electrons_per_atom": 9.6, "centre_eV": -5.22, "lower_mark_eV": -6.5, "upper_mark_eV": -3.8}, "Sn 5s": {"electrons_per_atom": 1.8, "centre_eV": -7.0, "lower_mark_eV": -9.2, "upper_mark_eV": -1.8}, "Sn 5p": {"electrons_per_atom": 2.5, "centre_eV": -3.37, "lower_mark_eV": -7.0, "upper_mark_eV": -0.6}, "Sb 5s": {"electrons_per_atom": 1.8, "centre_eV": -9.59, "lower_mark_eV": -11.7, "upper_mark_eV": -3.1}, "Sb 5p": {"electrons_per_atom": 3.4, "centre_eV": -3.63, "lower_mark_eV": -7.4, "upper_mark_eV": -0.7}}, "states_at_the_fermi_level_per_eV_per_atom": 0.38, "mean_states_per_eV_per_atom_in_ranges_from_the_fermi_level": {"−1.5 to 0 eV": 0.39, "−0.3 to 0 eV": 0.39, "0 to 0.3 eV": 0.4, "0 to 1.5 eV": 0.39}, "shares_at_the_fermi_level_percent": {"Sb 5p": 34, "Sn 5p": 34, "Au 5d": 11, "Sn 5s": 5, "Sb 5s": 4, "the rest": 10}, "states_at_the_fermi_level_per_eV_per_atom_of_its_element": {"Au 5d": 0.097, "Sn 5s": 0.072, "Sn 5p": 0.45, "Sb 5s": 0.058, "Sb 5p": 0.46}}, "ground_state": {"method": "r²SCAN+rVV10", "program": "our DFT code", "energy_above_hull_meV_per_atom": 59, "magnetic_order": "none"}, "notes_on_the_results": {"notes": ["Within 1.5 eV of the Fermi level the density of states, per eV and atom and averaged over about 0.1 eV, is highest (0.46) at −1.45 eV. Within 1.5 eV of the Fermi level it is lowest (0.33) at −0.45 eV.", "The remaining notes are on the crystal's structure and ground state.", "Another structure of this formula, one from Alexandria in space group C2/m too but with its atoms arranged differently, lies 29 meV per atom below the crystal."]}, "run_times": {"this_property": ["Our DFT code, r²SCAN+rVV10 single point with density of states (7 atoms, 486 k-points, 2,816-point k-mesh for the density of states): 32 s on 16 vCPUs (AMD EPYC)."]}}